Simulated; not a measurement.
{"material": "amorphous Hf₆₅Zr₁₉Y₁₁Ti₅ oxide", "family": "amorphous high-κ oxides", "design": {"base": "Hf", "second": "Zr", "second_percent": 19, "third": "Y", "third_percent": 11, "fourth": "Ti", "fourth_percent": 5, "nitrogen": 0}, "nominal_atomic_percent": {"Hf": 22.07, "O": 66.04, "Ti": 1.7, "Y": 3.74, "Zr": 6.45}, "method": "One cell of this glass, which learned potentials quenched from the melt and DFT then relaxed. One cell's values scatter about the glass's. Springs kept the hot anions from pairing. So fast a quench leaves more disorder than a real glass has, and the composition may really crystallise or unmix. VASP then calculated the cells in r²SCAN+rVV10 at one k-point, without spin. A cell counts as relaxed if no force is over 0.15 eV/Å. A learned potential proposes how the ions follow a strain or a field, and directions in which it slides are pinned. That can leave one cell's modulus a fifth too high. The moduli are Voigt's averages, an upper bound. Neighbours are counted within 1.32 times the cation's usual distance to its three nearest anions, and their means are over the cations. The mean bond length averages each kind of bond's median. The formation energy is from the elements' crystals and molecules, whose runs had their own cutoff and k-meshes, with no correction. The electrons' responses are plain r²SCAN's. The spectrum is of independent electrons on a finer mesh, with the empty bands raised by HSE06's shift. Tauc's line is fitted where α is 30,000 to 200,000 per cm, and no gap is given where it ends well below the cells' lowest transitions. The index is at 633 nm, from ε∞ in a finite field, with that spectrum's dispersion.", "check_against_measurements": {"summary": "Against measurements on dense films and bulk glasses of oxides and oxynitrides, this method's mean error, and its root-mean-square error in a change, were: density 1% low and 5% (45 cases); Young's modulus 18% low and 21% (29 cases); index 1% high and 3% (34 cases); dielectric constant κ 3% low and 37% (76 cases); Tauc gap 13% low and 23% (31 cases, and 1 with no value). Over amorphous materials of all sorts, they were 1% high and 2% for 50 bond lengths, and 1% high and 13% for 53 coordination numbers. No formation energy or thermal conductivity was compared.", "properties": {"density": {"bar": "met", "least_change_taken_as_resolved": "12%"}, "Young's modulus": {"bar": "missed, with an error in a change of 21% (23% among films), against a bar of 11% and 64% for predicting no change", "least_change_taken_as_resolved": "26%"}, "refractive index": {"bar": "missed, with an error in a change of 4.1% among films, against a bar of 3.5% and 19% for predicting no change", "least_change_taken_as_resolved": "7%"}, "dielectric constant κ": {"bar": "missed, with an error in a change of 37% (45% among films), against a bar of 15% and 90% for predicting no change", "least_change_taken_as_resolved": "57%"}, "Tauc gap": {"bar": "missed, with an error in a change of 23%, against a bar of 9% and 39% for predicting no change", "least_change_taken_as_resolved": "26%"}, "mean bond length": {"bar": "missed, with an error in a change of 2.7% among films, against a bar of 2% and 22% for predicting no change", "least_change_taken_as_resolved": "4%"}, "mean coordination number": {"bar": "missed, with an error in a change of 13% (15% among films), against a bar of 10% and 69% for predicting no change", "least_change_taken_as_resolved": "17%"}}}, "atoms_in_the_cell": {"Hf": 22, "O": 66, "Ti": 1, "Y": 4, "Zr": 7}, "density_g_per_cm3": 7.967, "youngs_modulus_gpa": 151.592, "mean_coordination": 6.382, "mean_bond_length_angstrom": 2.13, "formation_energy_ev_per_atom": -3.734, "static_dielectric_constant": 20.439, "refractive_index": 2.103, "tauc_gap_ev": 4.848, "bulk_modulus_gpa": 131.758, "shear_modulus_gpa": 57.937, "electronic_dielectric_constant": 4.291, "hse06_gap_between_levels_at_gamma_ev": 4.595, "failures": [], "structure_from_the_learned_potential": {"cubic_cell_side_angstrom": 10.798, "positions_angstrom": {"Hf": [[2.904, 10.626, 9.664], [5.733, 1.972, 10.007], [4.159, 4.939, 8.993], [0.732, 2.926, 4.319], [2.585, 10.54, 4.79], [7.683, 10.146, 9.999], [0.097, 1.402, 9.91], [10.127, 8.349, 1.556], [8.291, 1.59, 7.821], [0.909, 7.386, 4.579], [2.459, 2.953, 0.88], [6.14, 5.48, 5.779], [3.366, 4.697, 4.606], [6.716, 2.446, 4.47], [4.072, 2.392, 6.956], [6.37, 7.402, 8.494], [9.148, 4.824, 6.349], [9.309, 7.29, 9.303], [4.962, 0.227, 2.037], [4.763, 8.043, 0.475], [9.425, 10.749, 4.552], [5.32, 4.466, 1.648]], "O": [[5.142, 3.518, 5.618], [6.242, 8.735, 10.126], [5.25, 5.243, 3.794], [5.26, 3.189, 8.464], [8.828, 7.294, 2.818], [0.679, 0.761, 4.444], [2.209, 5.912, 9.039], [5.242, 8.972, 2.359], [7.82, 2.14, 9.924], [7.658, 6.195, 9.679], [4.459, 1.978, 0.906], [3.954, 0.568, 6.123], [3.81, 4.377, 0.078], [10.596, 6.842, 0.039], [1.377, 4.852, 3.947], [9.873, 3.327, 3.247], [1.932, 0.91, 0.304], [2.977, 3.939, 7.585], [4.059, 1.125, 8.848], [6.691, 0.442, 0.72], [3.079, 0.191, 2.854], [6.98, 1.401, 6.205], [6.677, 0.452, 8.589], [4.179, 6.269, 5.806], [9.417, 0.102, 9.034], [9.607, 0.537, 6.526], [8.86, 8.725, 0.092], [9.99, 9.984, 2.736], [10.756, 3.634, 6.158], [6.615, 3.183, 2.547], [8.326, 1.378, 3.767], [3.414, 4.245, 2.5], [9.967, 2.752, 8.775], [4.732, 6.805, 9.652], [2.922, 6.695, 3.649], [0.612, 6.914, 2.521], [1.153, 4.657, 1.216], [1.454, 2.218, 2.461], [2.833, 7.155, 0.838], [2.657, 2.848, 5.217], [9.092, 4.129, 0.642], [5.282, 8.56, 7.272], [0.162, 8.246, 8.569], [9.825, 5.496, 8.304], [7.97, 3.626, 7.586], [1.185, 0.283, 8.577], [10.188, 1.06, 0.93], [1.761, 6.86, 6.256], [5.699, 5.609, 7.743], [5.621, 0.795, 3.846], [6.333, 3.953, 10.701], [5.379, 6.501, 1.665], [10.202, 8.776, 5.505], [8.095, 8.629, 8.364], [2.858, 8.726, 8.881], [1.445, 3.005, 9.926], [1.832, 9.568, 6.473], [4.013, 8.955, 4.993], [7.802, 9.596, 4.898], [7.865, 6.503, 6.563], [6.448, 7.305, 4.741], [4.038, 9.964, 0.37], [1.503, 9.144, 3.746], [9.975, 6.182, 4.93], [0.971, 9.283, 0.71], [7.675, 4.269, 5.028]], "Ti": [[2.167, 5.854, 2.05]], "Y": [[0.894, 4.224, 8.22], [9.968, 5.208, 2.337], [5.894, 10.248, 5.89], [8.48, 2.221, 1.652]], "Zr": [[8.213, 4.194, 9.65], [3.297, 8.038, 6.797], [1.601, 7.506, 10.012], [4.834, 7.405, 3.614], [8.458, 7.653, 4.804], [1.064, 0.126, 2.108], [0.002, 9.86, 7.391]]}}, "structure_relaxed_by_dft": {"cubic_cell_side_angstrom": 10.789, "positions_angstrom": {"Hf": [[2.904, 10.617, 9.65], [5.724, 1.975, 10.012], [4.152, 4.94, 8.987], [0.728, 2.909, 4.323], [2.587, 10.537, 4.792], [7.676, 10.145, 9.996], [0.1, 1.398, 9.899], [10.114, 8.334, 1.553], [8.285, 1.59, 7.813], [0.911, 7.382, 4.573], [2.457, 2.946, 0.887], [6.134, 5.464, 5.769], [3.349, 4.685, 4.608], [6.707, 2.438, 4.467], [4.092, 2.388, 6.958], [6.361, 7.395, 8.488], [9.148, 4.827, 6.342], [9.302, 7.292, 9.299], [4.957, 0.223, 2.041], [4.766, 8.039, 0.481], [9.419, 10.733, 4.538], [5.309, 4.465, 1.654]], "O": [[5.134, 3.516, 5.595], [6.241, 8.734, 10.115], [5.233, 5.241, 3.788], [5.26, 3.197, 8.464], [8.827, 7.293, 2.818], [0.672, 0.751, 4.443], [2.223, 5.913, 9.031], [5.236, 8.97, 2.363], [7.818, 2.136, 9.913], [7.649, 6.193, 9.654], [4.447, 1.984, 0.923], [3.947, 0.559, 6.14], [3.809, 4.372, 0.085], [10.586, 6.832, 0.044], [1.367, 4.829, 3.939], [9.856, 3.313, 3.245], [1.928, 0.907, 0.296], [2.979, 3.934, 7.559], [4.063, 1.138, 8.855], [6.67, 0.453, 0.718], [3.078, 0.198, 2.854], [6.947, 1.413, 6.218], [6.671, 0.455, 8.59], [4.179, 6.268, 5.786], [9.411, 0.102, 9.019], [9.594, 0.554, 6.51], [8.86, 8.726, 0.08], [9.991, 9.972, 2.728], [10.745, 3.625, 6.154], [6.595, 3.177, 2.55], [8.309, 1.367, 3.76], [3.404, 4.234, 2.501], [9.958, 2.748, 8.762], [4.734, 6.794, 9.653], [2.904, 6.676, 3.65], [0.622, 6.912, 2.515], [1.16, 4.66, 1.206], [1.443, 2.213, 2.458], [2.84, 7.158, 0.837], [2.651, 2.817, 5.207], [9.085, 4.132, 0.636], [5.272, 8.55, 7.262], [0.167, 8.238, 8.558], [9.818, 5.496, 8.284], [7.962, 3.623, 7.574], [1.191, 0.285, 8.56], [10.171, 1.058, 0.929], [1.758, 6.834, 6.245], [5.671, 5.613, 7.725], [5.606, 0.788, 3.859], [6.328, 3.944, 10.701], [5.387, 6.498, 1.667], [10.195, 8.784, 5.49], [8.09, 8.625, 8.349], [2.865, 8.722, 8.873], [1.439, 3.01, 9.924], [1.828, 9.546, 6.459], [4.009, 8.949, 4.986], [7.794, 9.59, 4.9], [7.848, 6.491, 6.562], [6.449, 7.286, 4.723], [4.036, 9.958, 0.37], [1.511, 9.139, 3.731], [9.973, 6.184, 4.937], [0.976, 9.266, 0.689], [7.674, 4.255, 5.023]], "Ti": [[2.176, 5.855, 2.039]], "Y": [[0.899, 4.225, 8.21], [9.972, 5.189, 2.328], [5.885, 10.234, 5.889], [8.473, 2.226, 1.652]], "Zr": [[8.208, 4.191, 9.631], [3.292, 8.019, 6.8], [1.596, 7.512, 10.008], [4.819, 7.4, 3.621], [8.447, 7.648, 4.806], [1.07, 0.116, 2.105], [10.78, 9.857, 7.385]]}}, "run_times": ["melt and quench on the learned potential PET-MAD-S 1.6 (with VASP's single points, to correct its pressure), 6 runs (98 to 100 atoms): 4,722 to 13,597 s each on 4 vCPUs (AMD EPYC, Intel Xeon).", "r²SCAN+rVV10 relaxation in VASP, 6 runs (98 to 100 atoms): 352 to 1,405 s each on 16 vCPUs (AMD EPYC).", "r²SCAN response to a field in VASP, 4 runs (100 atoms): 974 to 2,596 s each on 16 vCPUs (AMD EPYC, Intel Xeon).", "r²SCAN+rVV10 force constants in VASP, 4 runs (100 atoms): 719 to 922 s each on 16 vCPUs (Intel Xeon).", "r²SCAN+rVV10 elastic constants in VASP, 6 runs (98 to 100 atoms): 1,121 to 2,693 s each on 16 vCPUs (AMD EPYC, Intel Xeon).", "HSE06 levels in VASP, 4 runs (100 atoms): 194 to 354 s each on 16 vCPUs (AMD EPYC, Intel Xeon).", "r²SCAN optical spectrum in VASP, 4 runs (100 atoms): 554 to 1,175 s each on 16 vCPUs (AMD EPYC, Intel Xeon)."]}